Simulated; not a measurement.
{"material": "amorphous SiO₂/largely crystalline HfO₂ with an oxide layer of 50% Ce and 50% W", "family": "dipole layers between amorphous silica and largely crystalline hafnia", "design": {"dopant": "Ce", "codopant": "W", "share": 50}, "added_cations_1e14_per_cm2": {"Ce": 3.63, "W": 3.63}, "method": "Learned potentials made this structure. NEP89 quenched the two films, and PET-MAD relaxed them, and then, with every mass set to 25 u, melted the middle of the stack at 5000 K, held it at 3200 K for 4.5 ps, cooled it to 1400 K in 9 ps and then to 100 K, and relaxed it. r²SCAN at 500 eV (PAW, Γ point, dipole correction) then relaxed it for up to 12 steps, towards 0.12 eV/Å. Atoms tagged 0 stayed where the potentials put them, and those tagged 2 moved as one body. The undoped stacks' and crystalline oxides' values were calculated beforehand in the DFT code, with the same PAW files. A threshold shift is the vacuum step of a blank, which is the same stack with a layer of HfO₂, less this stack's.", "check_against_measurements": "This method missed its check: for six elements, differences between mean shifts were 0.32 V off, where 0.25 was allowed and predicting no change gives 0.44. That supports a large change's direction, and not its size. The other quantities are unchecked. No measured shift was compared for Ce. No measured shift was compared for W.", "limits": "There is no silicon channel, gate metal or fixed charge, and the layer was put at the interface by hand. The potentials have no explicit long-range electrostatics. PET-MAD's energies favour large dipoles more than r²SCAN's do, so it probably exaggerates differences between layers. The slab's free faces can set its gap. The melt's height is fixed by an assumed volume for each oxide, which the added thickness mostly repeats.", "note": "This is one small glass. Its step scatters from glass to glass by 0.6 to 1.2 V, depending on the layer, so only the mean of many is a prediction. A state's shares are as the DFT code divides it among the atoms, and another division would give other shares.", "zero_of_the_shifts": "The blank only adds HfO₂ to HfO₂, which should shift nothing, yet its vacuum step lies 0.26 ± 0.05 V from that of the stack with no layer, for an unknown cause. So the zero of these shifts is unsure by about that much, and those from the blank were mostly more negative than the measured ones.", "threshold_shift_of_all_cells_V": {"mean": -0.465, "standard_error": 0.059, "cells": 124, "mean_from_the_stack_with_no_layer": -0.196}, "r2SCAN": {"vacuum_step_hafnia_less_silica_eV": -0.977, "slab_gap_eV": 1.104, "highest_filled_state_shares": {"Si": 0.0, "O": 0.95, "Hf": 0.05, "Ce": 0.0, "W": 0.0}, "lowest_empty_state_shares": {"Si": 0.0, "O": 0.03, "Hf": 0.0, "Ce": 0.97, "W": 0.0}, "threshold_shift_V": -0.807, "largest_force_left_eV_per_angstrom": 0.1, "dopants": {"Ce": {"effective_coordination_number": 5.08, "oxygen_bond_angstrom": 2.234, "share_of_its_oxygens_on_Si": 0.26, "share_of_its_oxygens_on_Hf": 0.32}, "W": {"effective_coordination_number": 4.37, "oxygen_bond_angstrom": 1.818, "share_of_its_oxygens_on_Si": 0.29, "share_of_its_oxygens_on_Hf": 0.18}}, "Si_O_Si_bridges": 43, "oxygens_on_one_Si": 10, "O_O_bonds": 0}, "structure_from_the_learned_potentials": {"cell_angstrom": [10.5, 10.5, 30.0], "elements": "Si Si Si O O Si O Si O O O O O Si O Si O Si O O O Si O O Si O O O O O Si Si Si O Si Si O Si O O O O Si O Si O O O O O Si Si O O O Si Si O O O Si O O Si O O O O O O O O O O Hf O Hf Hf Hf O O Hf O O O O O O Hf Hf O Hf Hf O O Hf Hf O O Hf Hf Hf O O O Hf O Hf O Hf Hf O O O O O Hf O O Hf O O O O O O O O O O Hf O O O O O Hf O O Hf O O O Hf Ce O O O Ce W O O O O Ce W O O O O O Ce O O O W O O O O W O", "tags": "0111111110000101010111011111001000110011111001111100000000010000100101112111222211211221122121221212212121112212111211221111212112112221212222211111111111111111111111111111", "positions_angstrom": [[6.223, 4.49, 6.482], [6.148, 4.249, 9.575], [8.534, 2.556, 10.405], [4.846, 3.567, 10.287], [9.663, 4.043, 13.01], [1.528, 5.788, 10.472], [1.08, 4.976, 9.155], [0.685, 4.472, 13.188], [1.346, 4.898, 11.795], [4.187, 0.811, 5.832], [7.568, 8.087, 5.933], [6.368, 3.982, 8.01], [7.666, 4.291, 5.734], [5.08, 8.706, 13.422], [9.73, 7.758, 7.414], [5.551, 0.493, 11.503], [4.166, 2.169, 8.026], [10.416, 9.306, 13.139], [9.373, 4.705, 7.669], [5.674, 4.579, 12.524], [4.854, 10.122, 12.651], [3.724, 7.646, 11.131], [4.89, 8.663, 6.287], [3.124, 1.526, 15.308], [7.83, 7.581, 12.583], [6.035, 5.809, 9.818], [7.616, 7.543, 10.95], [8.7, 1.734, 11.754], [3.679, 10.112, 8.125], [10.27, 10.38, 7.142], [7.46, 0.135, 9.232], [9.988, 9.17, 8.156], [6.169, 7.696, 6.742], [6.127, 0.39, 8.307], [6.383, 7.354, 9.89], [4.976, 3.267, 11.877], [9.416, 6.224, 5.385], [9.2, 7.764, 5.88], [9.886, 3.345, 10.06], [3.098, 6.276, 10.515], [4.132, 7.565, 12.709], [0.32, 9.568, 11.544], [1.128, 8.706, 10.412], [8.571, 9.499, 8.833], [10.389, 3.931, 8.681], [5.089, 8.13, 10.445], [8.263, 1.53, 9.189], [7.397, 3.688, 10.42], [0.643, 7.155, 10.569], [9.298, 8.083, 13.041], [9.216, 4.729, 6.038], [3.746, 9.859, 6.505], [6.428, 7.874, 8.366], [5.076, 3.48, 5.877], [2.205, 9.547, 5.965], [0.645, 10.102, 5.809], [0.906, 2.618, 6.139], [0.977, 9.071, 8.776], [0.717, 1.18, 5.337], [9.629, 0.045, 13.852], [3.995, 2.358, 6.406], [5.842, 6.102, 6.444], [2.51, 2.918, 6.014], [4.596, 0.791, 8.788], [4.425, 0.805, 10.372], [0.59, 2.769, 7.759], [10.373, 3.712, 5.463], [2.675, 8.831, 10.831], [10.183, 8.895, 5.114], [6.674, 8.483, 13.267], [6.853, 10.361, 10.741], [4.625, 8.82, 14.951], [9.628, 4.673, 23.064], [9.49, 8.811, 18.87], [8.036, 4.585, 19.438], [9.714, 2.088, 16.075], [0.88, 0.538, 23.357], [6.128, 8.446, 24.454], [2.624, 3.2, 24.456], [6.128, 9.92, 23.065], [2.606, 8.88, 19.26], [9.743, 2.181, 20.791], [6.128, 1.948, 22.872], [0.941, 0.786, 21.197], [4.418, 8.596, 20.916], [4.376, 1.903, 24.829], [0.878, 1.908, 24.829], [4.333, 3.351, 21.119], [6.092, 2.275, 20.791], [9.628, 3.202, 24.457], [2.63, 9.923, 23.071], [9.562, 7.409, 20.648], [6.125, 3.199, 24.456], [4.225, 9.627, 17.366], [0.878, 7.156, 24.83], [9.631, 8.451, 24.458], [4.33, 10.087, 19.467], [2.628, 1.95, 22.871], [0.945, 3.345, 21.04], [4.378, 0.536, 23.356], [4.376, 5.785, 23.35], [7.846, 10.161, 19.568], [6.131, 7.197, 22.867], [4.425, 6.077, 21.24], [7.874, 1.904, 24.828], [0.921, 10.077, 19.411], [7.868, 8.572, 20.897], [2.647, 2.192, 20.742], [7.879, 7.154, 24.823], [0.877, 5.79, 23.354], [6.099, 7.446, 20.656], [0.874, 4.35, 24.883], [2.686, 3.631, 19.215], [7.687, 3.441, 17.603], [2.632, 6.13, 19.321], [4.377, 4.345, 24.878], [0.933, 4.789, 19.531], [0.837, 6.071, 21.188], [9.634, 1.953, 22.873], [2.629, 8.449, 24.456], [2.784, 4.493, 15.586], [1.004, 4.961, 17.391], [0.911, 5.683, 14.264], [9.668, 0.792, 19.36], [7.876, 4.346, 24.879], [7.751, 6.013, 21.042], [9.63, 9.923, 23.07], [0.731, 8.586, 20.831], [6.104, 0.918, 19.304], [6.127, 4.67, 23.064], [2.573, 7.513, 20.745], [2.623, 0.858, 19.204], [4.38, 7.152, 24.823], [2.627, 7.2, 22.869], [9.639, 7.202, 22.87], [4.352, 0.817, 21.198], [7.877, 5.785, 23.352], [7.54, 8.197, 16.476], [2.625, 4.673, 23.068], [7.878, 0.535, 23.356], [4.38, 9.593, 24.881], [7.877, 9.595, 24.882], [0.88, 9.599, 24.886], [4.295, 4.827, 19.669], [9.089, 2.131, 13.752], [1.147, 9.056, 14.195], [2.712, 7.2, 16.352], [0.911, 9.894, 17.212], [5.594, 7.83, 17.033], [6.436, 4.958, 14.219], [10.48, 7.106, 16.265], [7.744, 4.008, 14.843], [7.868, 0.801, 21.242], [1.401, 3.152, 13.852], [2.662, 9.658, 15.853], [3.249, 3.103, 14.539], [5.032, 3.57, 14.718], [5.905, 1.948, 12.138], [7.555, 6.128, 13.266], [5.674, 6.373, 18.899], [8.02, 0.25, 17.492], [9.477, 9.012, 16.601], [7.961, 3.275, 20.951], [3.572, 3.033, 12.643], [7.243, 1.625, 15.255], [8.1, 1.922, 16.76], [6.064, 3.858, 19.429], [9.599, 6.022, 19.206], [9.77, 3.533, 19.224], [6.165, 8.898, 19.051], [1.406, 6.027, 16.046], [5.773, 6.071, 15.422]]}, "structure_after_r2SCAN": {"cell_angstrom": [10.5, 10.5, 30.0], "elements": "Si Si Si O O Si O Si O O O O O Si O Si O Si O O O Si O O Si O O O O O Si Si Si O Si Si O Si O O O O Si O Si O O O O O Si Si O O O Si Si O O O Si O O Si O O O O O O O O O O Hf O Hf Hf Hf O O Hf O O O O O O Hf Hf O Hf Hf O O Hf Hf O O Hf Hf Hf O O O Hf O Hf O Hf Hf O O O O O Hf O O Hf O O O O O O O O O O Hf O O O O O Hf O O Hf O O O Hf Ce O O O Ce W O O O O Ce W O O O O O Ce O O O W O O O O W O", "tags": "0111111110000101010111011111001000110011111001111100000000010000100101112111222211211221122121221212212121112212111211221111212112112221212222211111111111111111111111111111", "positions_angstrom": [[6.223, 4.49, 6.482], [6.1, 4.241, 9.572], [8.503, 2.576, 10.413], [4.794, 3.54, 10.26], [9.508, 4.069, 12.994], [1.479, 5.779, 10.445], [1.081, 4.976, 9.113], [0.554, 4.429, 13.1], [1.244, 4.846, 11.727], [4.187, 0.811, 5.832], [7.568, 8.087, 5.933], [6.368, 3.982, 8.01], [7.666, 4.291, 5.734], [4.964, 8.714, 13.443], [9.73, 7.758, 7.414], [5.512, 0.48, 11.5], [4.166, 2.169, 8.026], [10.282, 9.278, 13.037], [9.373, 4.705, 7.669], [5.527, 4.552, 12.506], [4.789, 10.106, 12.629], [3.656, 7.645, 11.126], [4.89, 8.663, 6.287], [2.895, 1.409, 15.209], [7.671, 7.559, 12.625], [5.939, 5.8, 9.815], [7.464, 7.536, 11.001], [8.654, 1.757, 11.774], [3.679, 10.112, 8.125], [10.27, 10.38, 7.142], [7.452, 0.129, 9.243], [9.988, 9.17, 8.156], [6.169, 7.696, 6.742], [6.127, 0.39, 8.307], [6.286, 7.344, 9.879], [4.856, 3.224, 11.851], [9.416, 6.224, 5.385], [9.2, 7.764, 5.88], [9.854, 3.361, 10.057], [3.036, 6.27, 10.526], [4.112, 7.531, 12.685], [0.149, 9.544, 11.45], [1.063, 8.688, 10.4], [8.571, 9.499, 8.833], [10.389, 3.931, 8.681], [4.975, 8.139, 10.365], [8.244, 1.531, 9.212], [7.35, 3.696, 10.428], [0.583, 7.136, 10.543], [9.152, 8.07, 13.047], [9.216, 4.729, 6.038], [3.746, 9.859, 6.505], [6.428, 7.874, 8.366], [5.076, 3.48, 5.877], [2.205, 9.547, 5.965], [0.645, 10.102, 5.809], [0.906, 2.618, 6.139], [0.977, 9.071, 8.776], [0.717, 1.18, 5.337], [9.6, 0.031, 13.814], [3.995, 2.358, 6.406], [5.842, 6.102, 6.444], [2.51, 2.918, 6.014], [4.596, 0.791, 8.788], [4.395, 0.79, 10.364], [0.59, 2.769, 7.759], [10.373, 3.712, 5.463], [2.579, 8.824, 10.907], [10.183, 8.895, 5.114], [6.571, 8.49, 13.374], [6.825, 10.352, 10.749], [4.385, 8.822, 14.931], [8.962, 4.594, 22.872], [8.912, 8.722, 18.743], [7.377, 4.489, 19.238], [9.315, 1.92, 16.142], [0.213, 0.459, 23.165], [5.462, 8.367, 24.262], [1.958, 3.121, 24.264], [5.462, 9.841, 22.873], [1.966, 8.788, 19.069], [9.079, 2.102, 20.589], [5.461, 1.869, 22.679], [0.266, 0.712, 20.99], [3.773, 8.514, 20.745], [3.71, 1.824, 24.637], [0.211, 1.829, 24.637], [3.675, 3.272, 20.934], [5.439, 2.196, 20.603], [8.961, 3.123, 24.264], [1.963, 9.844, 22.879], [8.93, 7.311, 20.479], [5.458, 3.12, 24.264], [3.649, 9.598, 17.23], [0.212, 7.077, 24.638], [8.964, 8.372, 24.266], [3.679, 10.009, 19.333], [1.962, 1.871, 22.679], [0.28, 3.271, 20.849], [3.711, 0.457, 23.164], [3.709, 5.706, 23.158], [7.194, 10.072, 19.396], [5.464, 7.118, 22.675], [3.775, 5.995, 21.042], [7.207, 1.824, 24.636], [0.284, 9.994, 19.249], [7.229, 8.491, 20.713], [1.982, 2.118, 20.56], [7.212, 7.074, 24.631], [0.211, 5.711, 23.162], [5.459, 7.352, 20.502], [0.207, 4.271, 24.691], [2.028, 3.535, 19.031], [7.044, 3.159, 17.471], [1.985, 6.045, 19.134], [3.71, 4.266, 24.685], [0.277, 4.697, 19.335], [0.175, 5.987, 20.985], [8.967, 1.874, 22.681], [1.962, 8.37, 24.264], [2.561, 4.352, 15.587], [0.522, 4.886, 17.171], [0.832, 5.651, 14.154], [8.992, 0.724, 19.123], [7.21, 4.267, 24.687], [7.096, 5.926, 20.841], [8.964, 9.844, 22.878], [0.098, 8.505, 20.668], [5.46, 0.803, 19.135], [5.46, 4.591, 22.872], [1.927, 7.421, 20.562], [1.982, 0.766, 19.031], [3.713, 7.072, 24.631], [1.96, 7.121, 22.677], [8.972, 7.123, 22.678], [3.696, 0.748, 21.012], [7.21, 5.706, 23.16], [7.129, 7.84, 16.522], [1.958, 4.594, 22.876], [7.211, 0.456, 23.164], [3.714, 9.514, 24.689], [7.21, 9.516, 24.69], [0.214, 9.52, 24.694], [3.636, 4.72, 19.487], [9.017, 2.128, 13.779], [1.106, 8.958, 13.948], [2.606, 7.055, 16.307], [0.313, 9.814, 17.036], [5.033, 7.692, 16.933], [6.25, 4.897, 14.205], [10.426, 7.203, 16.047], [7.552, 3.952, 14.86], [7.221, 0.73, 21.041], [1.227, 3.088, 13.759], [2.193, 9.581, 15.765], [3.076, 3.008, 14.491], [4.85, 3.482, 14.689], [5.83, 1.942, 12.132], [7.385, 6.114, 13.318], [5.033, 6.278, 18.713], [7.357, 0.022, 17.26], [8.932, 8.781, 16.539], [7.304, 3.203, 20.753], [3.437, 2.972, 12.592], [7.002, 1.493, 14.972], [7.623, 1.717, 16.606], [5.406, 3.768, 19.229], [8.946, 5.95, 18.997], [9.121, 3.46, 19.022], [5.525, 8.783, 18.883], [1.213, 5.95, 15.949], [5.486, 5.98, 15.374]]}, "run_times": ["melt and quench of 2 cells with the learned potential PET-MAD, 64 runs (172 atoms): 3,196 to 5,453 s each on 4 vCPUs (AMD EPYC).", "r²SCAN relaxation, 128 runs (172 atoms): 432 to 8,788 s each on 16 vCPUs (AMD EPYC, Intel Xeon).", "HSE06 single point, 4 runs (172 atoms): 599 to 1,943 s each on 16 vCPUs (AMD EPYC, Intel Xeon)."]}